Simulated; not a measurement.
{"formula": "MnFe2Rh9", "space_group": "P4/mmm", "property": "orbital make-up of the electronic states", "method": {"name": "r²SCAN, with Löwdin's projections of the states", "program": "our DFT code", "known_error": "In our tests on 61 crystals, our DFT code and VASP agreed within 0.05 eV on a centre and 1 point on a share nine times in ten, but another choice of orbitals often changes a share by 10 to 60% of itself, and typically moves a centre by 0.1 eV, or by 0.3 for an early metal's d and 0.7 for a metal's p."}, "notes": ["Our DFT code projects the states on free atoms' orbitals, made orthogonal by Löwdin's method, and our own script averages over energy, so counts and shares are approximate.", "A shell's centre is the mean energy of the middle 80% of its filled states, over all its element's atoms, and its marks are the means around their 10% and 90% points. Its count includes its share of the bonds, so a formally empty shell has one too.", "Energies are from the Fermi level, and states are counted down to −12 eV. A shell may have gaps between its marks, so its centre is a mean and needn't be a level. Weight in a distant band can pull a mark far out, and the centre too.", "Densities of states are of both spins, and are converged to about 5%, except beside narrow peaks and in dips. Those at the Fermi level are averaged over about 0.1 eV, so beside a steep edge they take in its tail.", "The rest of the states lies in shells that aren't named, such as most elements' outer s, or in no orbital, as between the atoms. Most metals' empty p shells aren't projected on, so their neighbours' counts and shares take in part of that weight.", "The remaining notes are on the crystal's structure and ground state.", "r²SCAN puts the magnetic metals Cr, Fe and Co too low in energy beside many of their compounds, so one that has been made can seem unstable, most of all where that element is among its competing phases.", "r²SCAN can give a metal moments that are too large, or that the real one lacks, and can choose the wrong order."], "values": {"filled_shells": {"Mn 3d": {"electrons_per_atom": 5.5, "centre_eV": -2.91, "lower_mark_eV": -4.9, "upper_mark_eV": -0.9}, "Fe 3d": {"electrons_per_atom": 6.4, "centre_eV": -3.56, "lower_mark_eV": -5.4, "upper_mark_eV": -1.0}, "Rh 4d": {"electrons_per_atom": 8.3, "centre_eV": -2.83, "lower_mark_eV": -5.2, "upper_mark_eV": -0.6}}, "states_at_the_fermi_level_per_eV_per_atom": 0.91, "mean_states_per_eV_per_atom_in_ranges_from_the_fermi_level": {"−1.5 to 0 eV": 1.41, "−0.3 to 0 eV": 1.03, "0 to 0.3 eV": 0.78, "0 to 1.5 eV": 0.93}, "shares_at_the_fermi_level_percent": {"Rh 4d": 77, "Fe 3d": 8, "Mn 3d": 4, "the rest": 11}, "states_at_the_fermi_level_per_eV_per_atom_of_its_element": {"Mn 3d": 0.46, "Fe 3d": 0.46, "Rh 4d": 0.93}}, "structure": {"cell": {"a": 3.783, "c": 11.368}, "sites": [["Mn", "1a", 0, 0, 0], ["Fe", "2g", 0, 0, 0.3339], ["Rh", "1c", 0.5, 0.5, 0], ["Rh", "2e", 0, 0.5, 0.5], ["Rh", "2h", 0.5, 0.5, 0.3338], ["Rh", "4i", 0, 0.5, 0.1691]], "relaxed_in": "r²SCAN", "starting_structure": "a calculated one from the Alexandria database"}, "ground_state": {"method": "r²SCAN", "program": "our DFT code", "energy_above_hull_meV_per_atom": 18, "magnetic_order": "ferrimagnetic"}, "notes_on_the_results": {"notes": ["Within 1.5 eV of the Fermi level the density of states, per eV and atom and averaged over about 0.1 eV, is highest (1.73) at −0.80 eV. Within 1.5 eV of the Fermi level it is lowest (0.70) at +0.40 eV."]}, "run_times": {"this_property": ["Our DFT code, r²SCAN single point with density of states (12 atoms, 243 k-points, 1,734-point k-mesh for the density of states, spin-polarised): 40 s on 16 vCPUs (AMD EPYC)."]}}